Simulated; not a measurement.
{"formula": "Sr2YAgSe4", "space_group": "P2/m", "property": "band gap", "method": {"name": "HSE06, without phonons or spin–orbit coupling, but for the values that name the coupling", "program": "dft", "known_error": "In our tests on 80 compounds of Cu or Ag, HSE06 missed the measured gap by 0.35 eV on average, and was usually too narrow."}, "notes": ["HSE06's band edges were sought on its k-mesh, at points where the ground state's bands lie at or near their edges, and where its own levels pointed to a narrower gap. So a place that symmetry doesn't fix is usually taken from those bands, and is only rough.", "Coordinates of k are in the reciprocal axes of the conventional cell."], "values": {"band_gap_eV": 1.56, "gap_type": "indirect", "valence_top_at": "zone-boundary point k = (0, 0, 0.5)", "conduction_bottom_at": "Γ", "least_direct_gap_eV": 2.08, "least_direct_gap_at": "near k = (0.1, 0, −0.25)", "band_gap_with_spin_orbit_eV": 1.55}, "structure": {"cell": {"a": 7.297, "b": 4.254, "c": 7.368, "beta": 109.83}, "sites": [["Ag", "1a", 0, 0, 0], ["Sr", "1e", 0.5, 0.5, 0], ["Sr", "1g", 0.5, 0, 0.5], ["Y", "1f", 0, 0.5, 0.5], ["Se", "2m", 0.2319, 0, 0.7361], ["Se", "2n", 0.2276, 0.5, 0.249]], "relaxed_in": "r²SCAN+rVV10", "starting_structure": "a calculated one from the Alexandria database"}, "ground_state": {"method": "r²SCAN+rVV10", "program": "dft", "energy_above_hull_meV_per_atom": 77, "band_gap_eV": 1.02, "magnetic_order": "none"}, "notes_on_the_results": {"notes": ["The gap with spin–orbit coupling is HSE06's, less the 0.01 eV that the coupling takes from the gap in r²SCAN on this structure."]}, "run_times": {"this_property": ["HSE06 single point with band energies (8 atoms, 80 k-points, bands at 5 k-points): 25 s on 16 vCPUs (AMD EPYC).", "r²SCAN single point, 2 runs (8 atoms): 7 s (48 k-points) and 17 s (180 k-points) on 4 vCPUs (AMD EPYC).", "r²SCAN single point with band energies, 4 runs (8 atoms, 48 k-points): from 8 s (bands at 11 k-points) to 24 s (bands at 115 k-points) on 4 vCPUs (AMD EPYC), summing to 55 s.", "r²SCAN+SOC single point with band energies (8 atoms, 48 k-points, with a search for the band edges over many further k-points): 13 s on 16 vCPUs (AMD EPYC).", "Together these used 15 vCPU-minutes.", "Of these, the runs added for a study of the band edges with spin–orbit coupling (methods run: r²SCAN, r²SCAN+SOC) used 8.7 vCPU-minutes.", "A calculation may also rest on runs that weren't added for it."]}}